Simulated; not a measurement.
{"formula": "C6H3ClF3NO", "space_group": "P2_1/c", "property": "spin–orbit splittings at the band edges", "method": {"name": "r²SCAN with spin–orbit coupling", "program": "dft", "known_error": "In our tests on 11 semiconductors with no atom heavier than tellurium, r²SCAN's split-off energies were typically 5% under the measured ones (in Carrier and Wei, arXiv:cond-mat/0403409), while its gaps are usually too narrow, and its spin splittings have had only one test against measurement (Sakano et al., arXiv:1205.3005)."}, "notes": ["The bands, and so the gap, were made self-consistent with spin–orbit coupling, with no atom moved.", "The crystal has an inversion, which with time reversal keeps every level twofold, so no band's spins are split.", "Coordinates of k are in the reciprocal axes of the conventional cell.", "The remaining notes are on the crystal's structure and ground state.", "In a crystal of molecules, the gap in r²SCAN+rVV10 was typically 35 to 45% narrower than by G₀W₀ in our tests."], "structure": {"cell": {"a": 10.637, "b": 8.342, "c": 7.792, "beta": 101.7}, "sites": [["C", "4e", 0.0925, 0.1161, 0.3733], ["C", "4e", 0.1954, 0.1961, 0.4914], ["C", "4e", 0.2001, 0.6328, 0.9731], ["C", "4e", 0.2925, 0.1134, 0.5955], ["C", "4e", 0.2953, 0.5554, 0.0867], ["C", "4e", 0.4033, 0.6459, 0.1953], ["H", "4e", 0.0374, 0.615, 0.7885], ["H", "4e", 0.1945, 0.7613, 0.9561], ["H", "4e", 0.367, 0.1773, 0.6847], ["O", "4e", 0.0006, 0.6817, 0.2211], ["N", "4e", 0.1049, 0.5487, 0.8729], ["Cl", "4e", 0.1886, 0.0981, 0.9941], ["F", "4e", 0.3787, 0.696, 0.7001], ["F", "4e", 0.4313, 0.5934, 0.3621], ["F", "4e", 0.4865, 0.1313, 0.366]], "relaxed_in": "r²SCAN+rVV10", "starting_structure": "a measured one from the Crystallography Open Database"}, "values": {"r²SCAN_gap_without_the_coupling_eV": 3.25, "r²SCAN_gap_with_the_coupling_eV": 3.25, "valence_top_at": "zone-boundary point k = (0.5, 0, 0)", "conduction_bottom_at": "Γ", "valence_spin_splitting_meV": 0, "valence_spin_splitting_coefficient_α_eV_Å": 0, "conduction_spin_splitting_meV": 0, "conduction_spin_splitting_coefficient_α_eV_Å": 0}, "ground_state": {"method": "r²SCAN+rVV10", "program": "dft", "energy_above_hull_meV_per_atom": 199, "magnetic_order": "none"}, "notes_on_the_results": {"notes": ["Without the coupling, neither edge is a threefold level that lies clear of the other bands, so no split-off energy is given.", "The remaining notes are on the crystal's structure and ground state.", "Its volume ends 6% smaller than in the measured structure from which it began. The calculation leaves out thermal and zero-point expansion."]}, "run_times": {"this_property": ["r²SCAN single point, 2 runs (60 atoms): 9 s (60 k-points) and 25 s (18 k-points) on 16 vCPUs.", "r²SCAN single point with band energies, 2 runs (60 atoms, 18 k-points): 36 s (bands at 50 k-points) and 38 s (bands at 68 k-points) on 16 vCPUs (Intel Xeon).", "r²SCAN+SOC single point with band energies (60 atoms, 18 k-points, with a search for the band edges over many further k-points): 17 s on 16 vCPUs (AMD EPYC).", "Together these used 33 vCPU-minutes."]}}